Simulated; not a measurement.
{"formula": "SrLa2Sc2O7", "space_group": "I4/mmm", "property": "lattice thermal conductivity", "of": {"temperature_K": 300}, "method": {"name": "harmonic phonons by finite displacements in r²SCAN", "program": "Our DFT code for the forces and phonopy 4.13 for the interpolation, with our own scripts for the force constants and sums", "known_error": "In our tests of r²SCAN, 11 of 136 crystals with a measured structure had an imaginary mode, and in 7 crystals whose lowest mode was at 20i to 73i cm⁻¹, VASP's lay within 9 cm⁻¹ of it."}, "notes": ["Wavevectors q are in the reciprocal axes of the conventional cell.", "The remaining notes are on the crystal's structure and ground state.", "The gap in r²SCAN is typically 20 to 30% too narrow, by our tests."], "structure": {"cell": {"a": 4.054, "c": 20.763}, "sites": [["Sr", "2a", 0, 0, 0], ["La", "4e", 0, 0, 0.1827], ["Sc", "4e", 0, 0, 0.4023], ["O", "2b", 0, 0, 0.5], ["O", "4e", 0, 0, 0.2926], ["O", "8g", 0, 0.5, 0.1073]], "relaxed_in": "r²SCAN", "starting_structure": "a calculated one from the Materials Project"}, "values": {"conductivity_W_per_m_K": null}, "ground_state": {"method": "r²SCAN", "program": "our DFT code", "energy_above_hull_meV_per_atom": 42, "magnetic_order": "none"}, "notes_on_the_results": {"notes": ["No conductivity was calculated, since the Boltzmann equation needs every phonon to be real.", "There are imaginary modes at 8 of the 10 wavevectors that were calculated. The lowest calculated mode is 150i cm⁻¹ at q = (1/2, 1/2, 0). It has 90% of its kinetic energy on O and 10% on La. O moves furthest. So the crystal would distort at 0 K, unless zero-point motion prevents it. Heat can make such a structure stable, which harmonic phonons can't show."]}, "run_times": {"this_property": ["Our DFT code, r²SCAN single point, 13 runs (12 atoms, 128 k-points): 8 to 30 s each on 4 vCPUs (AMD EPYC), summing to 4.8 min.", "Our DFT code, r²SCAN single point, 63 runs: from 11 s (24 atoms, 64 k-points) to 42 s (48 atoms, 32 k-points) on 16 vCPUs, summing to 28 min.", "Our DFT code, r²SCAN DFPT permittivity and Born charges with their ground state (12 atoms, 64 k-points, further k-points of its own for the field's response): 29 s on 4 vCPUs (Intel Xeon 6975P-C).", "phonopy, phonon spectrum and thermal properties from given force constants (12 atoms): 4 s on 4 vCPUs (AMD EPYC).", "phonopy, phonon density of states from given force constants (12 atoms): 3 s on 4 vCPUs (AMD EPYC).", "Together these used 8.0 vCPU-hours."]}}